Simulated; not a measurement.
{"material": "amorphous SiO₂/largely crystalline HfO₂ with an oxide layer of Pm", "family": "dipole layers between amorphous silica and largely crystalline hafnia", "design": {"dopant": "Pm", "codopant": null, "share": 50}, "added_cations_1e14_per_cm2": {"Pm": 7.26}, "method": "Learned potentials made this structure. NEP89 quenched the two films, and PET-MAD relaxed them, and then, with every mass set to 25 u, melted the middle of the stack at 5000 K, held it at 3200 K for 4.5 ps, cooled it to 1400 K in 9 ps and then to 100 K, and relaxed it. r²SCAN in our DFT code at 500 eV (PAW, Γ point, dipole correction) then relaxed it for up to 12 steps, towards 0.12 eV/Å. Atoms tagged 0 stayed where the potentials put them, and those tagged 2 moved as one body. The undoped stacks' and crystalline oxides' values were calculated beforehand in our DFT code, with the same PAW files. A threshold shift is the vacuum step of a blank, which is the same stack with a layer of HfO₂, less this stack's. The learned potential is poor for open 4f shells, so it melted La in place of Pm, and only the DFT relaxation tells the two apart. There Pm is trivalent, with its 4f electrons held in the core, so their levels are left out of the gap.", "check_against_measurements": "This method missed its check: for six elements, differences between mean shifts were 0.32 V off, where 0.25 was allowed and predicting no change gives 0.44. That supports a large change's direction, and not its size. The other quantities are unchecked. No measured shift was compared for Pm.", "limits": "There is no silicon channel, gate metal or fixed charge, and the layer was put at the interface by hand. The potentials have no explicit long-range electrostatics. PET-MAD's energies favour large dipoles more than r²SCAN's do, so it probably exaggerates differences between layers. The slab's free faces can set its gap. The melt's height is fixed by an assumed volume for each oxide, which the added thickness mostly repeats.", "note": "This is one small glass. Its step scatters from glass to glass by 0.6 to 1.2 V, depending on the layer, so only the mean of many is a prediction. A state's shares are as our DFT code divides it among the atoms, and another division would give other shares.", "caution": "Some of these results are doubtful; see the notes after them.", "zero_of_the_shifts": "The blank only adds HfO₂ to HfO₂, which should shift nothing, yet its vacuum step lies 0.26 ± 0.05 V from that of the stack with no layer, for an unknown cause. So the zero of these shifts is unsure by about that much, and those from the blank were mostly more negative than the measured ones.", "threshold_shift_of_all_cells_V": {"mean": -0.532, "standard_error": 0.08, "cells": 127, "mean_from_the_stack_with_no_layer": -0.267}, "r2SCAN": {"vacuum_step_hafnia_less_silica_eV": -1.39, "slab_gap_eV": 3.815, "highest_filled_state_shares": {"O": 0.95, "Si": 0.02, "Hf": 0.0, "Pm": 0.02}, "lowest_empty_state_shares": {"O": 0.45, "Si": 0.0, "Hf": 0.51, "Pm": 0.03}, "threshold_shift_V": 0.616, "largest_force_left_eV_per_angstrom": 0.063, "dopants": {"Pm": {"effective_coordination_number": 5.3, "oxygen_bond_angstrom": 2.361, "share_of_its_oxygens_on_Si": 0.57, "share_of_its_oxygens_on_Hf": 0.62}}, "Si_O_Si_bridges": 38, "oxygens_on_one_Si": 20, "O_O_bonds": 0}, "structure_from_the_learned_potentials": {"cell_angstrom": [10.5, 10.5, 29.0], "elements": "O O O O O O Si O O O O Si O Si O O O O O O Si Si O O O Si O O Si Si O O Si O O O Si Si O O O Si O Si O Si O O O O O Si Si Si O O Si Si O Si O Si O Si O O O Si O O O Si O O O Hf O O O Hf Hf Hf O O O Hf Hf O O O O O O O O O O O Hf O O Hf O Hf O Hf O O Hf Hf O O Hf O O Hf Hf Hf O O O O O Hf Hf Hf O O O O O O Hf O O O Hf Hf O O Hf Hf O O Pm Pm O Pm O O O Pm O O Pm Pm Pm O O Pm O O O O", "tags": "10001101011011010100010001101011110100110100101110011000110110110010001012112222121121221212222111111221211221212112211222212111121221121112221211111111111111111111", "positions_angstrom": [[1.073, 2.676, 13.185], [0.661, 9.747, 8.018], [6.392, 0.08, 5.753], [7.056, 6.276, 7.643], [1.771, 9.157, 10.448], [6.61, 4.338, 9.536], [3.548, 4.322, 8.265], [0.622, 0.003, 16.467], [1.014, 5.761, 5.395], [3.593, 9.439, 12.344], [2.689, 4.142, 15.434], [2.032, 4.522, 5.694], [3.334, 7.076, 11.404], [7.563, 8.878, 9.439], [0.21, 8.219, 5.9], [8.92, 2.238, 9.367], [8.786, 9.761, 6.743], [3.514, 5.378, 9.461], [6.623, 9.384, 8.168], [3.448, 2.837, 8.912], [7.683, 5.137, 8.574], [6.014, 6.086, 15.232], [4.848, 4.446, 7.296], [6.923, 8.059, 5.818], [3.56, 4.6, 5.042], [9.792, 6.926, 9.145], [5.138, 5.222, 11.538], [0.083, 6.417, 7.807], [1.564, 10.262, 9.273], [8.781, 2.547, 7.768], [8.815, 8.108, 8.674], [10.014, 9.218, 18.362], [9.982, 9.384, 16.668], [6.24, 2.188, 14.413], [0.452, 0.403, 5.64], [0.382, 3.526, 10.812], [10.4, 6.648, 6.197], [6.131, 1.59, 6.321], [10.432, 7.267, 10.569], [4.05, 6.456, 20.334], [1.228, 3.154, 5.245], [1.114, 4.033, 12.229], [7.602, 1.926, 6.88], [0.953, 1.858, 6.206], [0.317, 5.158, 13.033], [5.069, 4.354, 5.689], [8.784, 5.706, 9.622], [8.248, 10.029, 10.318], [5.766, 2.681, 11.626], [2.431, 1.623, 6.816], [10.278, 2.245, 7.26], [10.106, 2.136, 10.452], [5.527, 1.768, 12.975], [3.51, 1.493, 8.008], [5.62, 2.829, 5.369], [5.017, 1.381, 7.474], [2.483, 8.415, 11.78], [6.319, 4.126, 11.159], [8.871, 6.285, 5.71], [3.626, 5.519, 11.063], [0.691, 0.95, 10.031], [7.275, 6.494, 6.052], [9.512, 1.658, 18.006], [10.22, 1.734, 13.362], [2.263, 4.556, 7.306], [8.531, 4.134, 7.636], [3.977, 2.054, 13.498], [10.399, 9.663, 6.573], [6.222, 5.468, 5.297], [3.064, 0.186, 8.817], [0.289, 0.245, 13.53], [7.186, 9.444, 6.632], [4.567, 9.119, 20.238], [4.08, 10.282, 23.945], [8.434, 3.842, 16.672], [7.792, 5.215, 17.885], [9.316, 2.636, 21.944], [7.576, 7.842, 23.9], [7.582, 10.285, 23.948], [5.828, 3.883, 23.528], [5.96, 0.0, 19.766], [7.579, 1.225, 22.423], [4.581, 7.899, 18.15], [4.632, 6.921, 15.464], [4.078, 2.589, 23.895], [9.074, 7.992, 19.843], [4.082, 6.47, 22.422], [9.329, 0.106, 22.134], [1.876, 2.055, 17.948], [4.077, 5.033, 23.953], [7.648, 6.603, 20.353], [2.322, 2.629, 21.943], [0.583, 5.029, 23.958], [9.324, 7.883, 21.942], [5.831, 0.106, 22.131], [10.044, 8.005, 15.818], [7.584, 3.775, 19.351], [0.532, 5.396, 16.613], [3.732, 1.27, 17.972], [9.202, 6.624, 18.329], [0.26, 1.24, 20.318], [5.832, 9.134, 23.52], [5.825, 2.633, 21.94], [2.864, 8.112, 19.58], [7.578, 5.034, 23.957], [9.196, 2.593, 19.77], [6.828, 6.652, 13.925], [0.573, 2.587, 23.898], [9.326, 3.884, 23.532], [5.791, 7.367, 19.728], [5.831, 5.354, 22.138], [4.479, 1.46, 19.962], [7.579, 6.473, 22.428], [2.463, 9.968, 18.79], [2.986, 8.887, 15.662], [2.333, 9.131, 23.52], [0.583, 6.467, 22.425], [8.007, 8.173, 15.098], [4.781, 2.926, 17.533], [2.338, 7.878, 21.936], [7.572, 2.591, 23.9], [4.086, 7.84, 23.893], [9.331, 5.357, 22.145], [0.734, 0.516, 18.544], [4.079, 1.22, 22.42], [0.549, 5.857, 18.553], [10.472, 4.064, 19.136], [7.544, 1.213, 20.291], [5.429, 10.499, 17.79], [0.588, 7.838, 23.892], [8.489, 9.897, 16.225], [2.331, 5.351, 22.135], [9.33, 9.136, 23.525], [0.534, 7.11, 20.214], [7.182, 6.626, 16.341], [0.581, 10.278, 23.951], [4.32, 3.069, 15.37], [4.763, 8.812, 16.423], [2.155, 6.972, 18.058], [2.327, 0.103, 22.132], [0.578, 1.219, 22.425], [2.329, 3.883, 23.528], [8.497, 8.417, 13.204], [5.832, 7.882, 21.936], [9.928, 9.474, 11.714], [2.083, 6.621, 15.436], [7.646, 4.408, 11.979], [2.538, 0.097, 14.166], [1.381, 8.223, 12.924], [5.708, 4.544, 15.374], [5.955, 5.653, 18.561], [7.609, 1.717, 16.15], [9.471, 1.658, 11.891], [5.973, 0.284, 12.621], [0.417, 3.193, 16.345], [5.282, 3.823, 19.815], [8.915, 6.127, 12.175], [7.262, 8.929, 19.458], [2.604, 4.53, 11.84], [5.859, 8.617, 12.427], [6.815, 7.875, 10.47], [3.691, 1.134, 15.965], [9.409, 2.199, 14.649], [6.233, 9.126, 15.097]]}, "structure_after_r2SCAN": {"cell_angstrom": [10.5, 10.5, 29.0], "elements": "O O O O O O Si O O O O Si O Si O O O O O O Si Si O O O Si O O Si Si O O Si O O O Si Si O O O Si O Si O Si O O O O O Si Si Si O O Si Si O Si O Si O Si O O O Si O O O Si O O O Hf O O O Hf Hf Hf O O O Hf Hf O O O O O O O O O O O Hf O O Hf O Hf O Hf O O Hf Hf O O Hf O O Hf Hf Hf O O O O O Hf Hf Hf O O O O O O Hf O O O Hf Hf O O Hf Hf O O Pm Pm O Pm O O O Pm O O Pm Pm Pm O O Pm O O O O", "tags": "10001101011011010100010001101011110100110100101110011000110110110010001012112222121121221212222111111221211221212112211222212111121221121112221211111111111111111111", "positions_angstrom": [[1.182, 2.67, 13.025], [0.661, 9.747, 8.018], [6.392, 0.08, 5.753], [7.056, 6.276, 7.643], [1.781, 9.137, 10.428], [6.589, 4.358, 9.489], [3.548, 4.322, 8.265], [0.897, 0.28, 15.979], [1.014, 5.761, 5.395], [3.584, 9.531, 12.311], [2.776, 4.056, 15.084], [2.032, 4.522, 5.694], [3.556, 7.178, 11.326], [7.596, 8.906, 9.418], [0.21, 8.219, 5.9], [8.904, 2.234, 9.35], [8.786, 9.761, 6.743], [3.531, 5.417, 9.426], [6.623, 9.384, 8.168], [3.448, 2.837, 8.912], [7.683, 5.137, 8.574], [6.095, 6.326, 14.851], [4.848, 4.446, 7.296], [6.923, 8.059, 5.818], [3.56, 4.6, 5.042], [9.772, 6.93, 9.122], [5.14, 5.157, 11.53], [0.083, 6.417, 7.807], [1.576, 10.256, 9.254], [8.781, 2.547, 7.768], [8.779, 8.068, 8.611], [10.314, 9.517, 17.893], [10.249, 9.669, 16.201], [6.398, 2.273, 14.195], [0.452, 0.403, 5.64], [0.453, 3.513, 10.676], [10.4, 6.648, 6.197], [6.131, 1.59, 6.321], [10.391, 7.323, 10.542], [4.358, 6.775, 19.845], [1.228, 3.154, 5.245], [1.106, 4.067, 12.107], [7.602, 1.926, 6.88], [0.953, 1.858, 6.206], [0.18, 5.08, 12.91], [5.069, 4.354, 5.689], [8.785, 5.705, 9.628], [8.385, 10.06, 10.189], [5.851, 2.633, 11.435], [2.431, 1.623, 6.816], [10.278, 2.245, 7.26], [10.122, 2.14, 10.384], [5.667, 1.752, 12.798], [3.51, 1.493, 8.008], [5.62, 2.829, 5.369], [5.017, 1.381, 7.474], [2.568, 8.426, 11.735], [6.36, 4.12, 11.105], [8.871, 6.285, 5.71], [3.683, 5.576, 11.019], [0.697, 0.928, 10.007], [7.275, 6.494, 6.052], [9.781, 1.93, 17.542], [10.331, 1.714, 13.205], [2.263, 4.556, 7.306], [8.531, 4.134, 7.636], [4.114, 2.069, 13.312], [10.399, 9.663, 6.573], [6.222, 5.468, 5.297], [3.064, 0.186, 8.817], [0.423, 0.226, 13.271], [7.186, 9.444, 6.632], [4.876, 9.402, 19.738], [4.42, 10.612, 23.451], [8.584, 4.072, 16.282], [8.075, 5.479, 17.489], [9.657, 2.966, 21.449], [7.917, 8.172, 23.405], [7.923, 10.615, 23.453], [6.168, 4.213, 23.033], [6.325, 0.267, 19.359], [7.919, 1.555, 21.928], [4.909, 8.257, 17.624], [4.755, 7.249, 14.926], [4.418, 2.92, 23.4], [9.399, 8.274, 19.349], [4.423, 6.8, 21.927], [9.67, 0.436, 21.639], [2.169, 2.297, 17.405], [4.417, 5.363, 23.459], [7.973, 6.88, 19.849], [2.663, 2.959, 21.448], [0.923, 5.359, 23.463], [9.665, 8.213, 21.448], [6.172, 0.437, 21.636], [10.291, 8.255, 15.43], [7.849, 4.032, 18.954], [0.778, 5.695, 16.11], [4.001, 1.49, 17.687], [9.497, 6.925, 17.828], [0.602, 1.577, 19.826], [6.172, 9.465, 23.025], [6.166, 2.963, 21.445], [3.149, 8.38, 19.105], [7.918, 5.364, 23.463], [9.508, 2.887, 19.294], [6.96, 6.818, 13.552], [0.913, 2.917, 23.404], [9.667, 4.214, 23.038], [6.093, 7.654, 19.198], [6.171, 5.684, 21.643], [4.783, 1.738, 19.609], [7.92, 6.803, 21.933], [2.74, 10.268, 18.362], [3.062, 9.087, 15.26], [2.674, 9.462, 23.026], [0.924, 6.797, 21.93], [8.205, 8.359, 14.82], [4.978, 3.172, 17.181], [2.679, 8.209, 21.441], [7.912, 2.921, 23.406], [4.427, 8.17, 23.399], [9.671, 5.687, 21.651], [1.003, 0.814, 18.051], [4.42, 1.551, 21.926], [0.852, 6.158, 18.01], [10.723, 4.358, 18.557], [7.904, 1.505, 19.818], [5.882, 10.909, 17.425], [0.928, 8.168, 23.397], [8.732, 10.156, 15.821], [2.671, 5.681, 21.64], [9.671, 9.466, 23.031], [0.871, 7.413, 19.714], [7.322, 6.788, 15.947], [0.921, 10.608, 23.456], [4.509, 3.22, 15.085], [4.878, 9.312, 15.977], [2.469, 7.258, 17.566], [2.668, 0.433, 21.637], [0.919, 1.549, 21.93], [2.669, 4.213, 23.033], [8.708, 8.45, 12.957], [6.172, 8.212, 21.441], [10.027, 9.488, 11.532], [2.254, 6.991, 14.932], [7.672, 4.414, 11.922], [2.614, 0.365, 13.975], [1.516, 8.002, 12.856], [5.709, 4.793, 14.954], [6.213, 5.888, 18.14], [7.829, 1.89, 15.895], [9.476, 1.69, 11.814], [6.074, 0.269, 12.446], [0.603, 3.493, 15.918], [5.63, 4.064, 19.356], [8.882, 6.17, 12.07], [7.591, 9.212, 19.008], [2.554, 4.719, 11.799], [5.809, 8.635, 12.352], [6.848, 7.947, 10.485], [4.092, 0.963, 15.732], [9.595, 2.235, 14.508], [6.451, 9.314, 14.772]]}, "notes_on_the_results": {"known_limit": "Where our DFT code holds a lanthanide's 4f shell in the core, it uses pslibrary's PAW files with an added f projector. That projector was set by agreement with VASP, so a repeat in VASP isn't wholly independent. "}, "run_times": ["melt and quench of 2 cells with the learned potential PET-MAD, 64 runs (164 atoms): 2,072 to 5,028 s each on 4 vCPUs (AMD EPYC, Intel Xeon).", "r²SCAN relaxation in our DFT code, 128 runs (164 atoms): 156 to 1,005 s each on 16 vCPUs (AMD EPYC, Intel Xeon).", "HSE06 single point in our DFT code, 4 runs (164 atoms): 430 to 716 s each on 16 vCPUs (AMD EPYC, Intel Xeon)."]}